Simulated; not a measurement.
{"formula": "AuV2S4", "space_group": "Imm2", "property": "surface energy and band edges", "of": {"face": "(0 1 0)", "termination": "half a plane of Au, with 2 S at 2.30 Å beneath it as cut"}, "method": {"name": "r²SCAN on a slab, with HSE06 for the band edges that are marked so", "program": "dft", "known_error": "Magnets with a gap are untested, and on ten faces of other crystals ionisation energies were on average 0.8 eV too low in r²SCAN and 0.4 eV off in HSE06, and up to 1.7 and 1.1 too low."}, "notes": ["The slab was started in the crystal's magnetic order, and no other was tried at the face.", "The band edges given are the crystal's own.", "The surface stress is rough: in our test on one face of a metal, it went from 0.8 to 1.9 N/m with the mesh and the thickness.", "The moments are sizes, for each element's outermost atoms, however deep those lie. Each is within a sphere whose radius is about 0.4 of its atom's shortest bond, so a change in that bond at the face changes the value by that alone.", "The cut leaves half of one plane on each side, and a face that ends in a whole plane can have very different values.", "The cut breaks 5.5 Au–S (2.29 Å) bonds per nm², for the two new faces together.", "The slab's atoms weren't shaken in DFT, so any distortion that orders the orbitals at the face may have been missed. In our tests with a U on six faces whose ions have a choice of orbitals, shaking lowered two surface energies, by 12 and 23%.", "The slab is bare and stoichiometric. A learned potential (PET-OMat) chose its cut and starting positions, from which r²SCAN relaxed it, with its middle held. A reconstruction may have been missed.", "The values leave out spin–orbit coupling.", "The remaining notes are on the crystal's structure and ground state.", "r²SCAN can choose the wrong magnetic order, or give one to a crystal that really has none."], "caution": "Some of these results are doubtful; see the notes after them.", "values": {"surface_energy_J_per_m2": 0.8, "ionisation_energy_eV": 4.98, "electron_affinity_eV": 4.69, "ionisation_energy_hse06_eV": 5.01, "electron_affinity_hse06_eV": 4.17, "work_function_eV": 4.94, "gap_at_face_eV": 0.0, "tensile_surface_stress_averaged_over_directions_N_per_m": 1.0, "outer_atoms_move_out_from_slab_middle_A": {"Au": -0.04}, "moment_within_spheres_of_topmost_atoms_μB": {"V": 0.82}, "their_moment_within_spheres_in_the_crystal_μB": {"V": 0.88}}, "structure": {"cell": {"a": 3.229, "b": 14.921, "c": 5.631}, "sites": [["Au", "2a", 0, 0, 0], ["V", "4d", 0, 0.2499, 0.3329], ["S", "4d", 0, 0.1535, 1.0008], ["S", "4d", 0, 0.3463, 1.0007]], "relaxed_in": "r²SCAN", "starting_structure": "a calculated one, made by putting other elements into a structure from the Materials Project or the Crystallography Open Database and relaxing it with the learned potential PET-OMat", "slab": {"atoms": 56, "thickness_A": 29.8, "surface_cell": {"a": 3.23, "b": 11.26, "gamma": 90.0}}}, "ground_state": {"method": "r²SCAN", "program": "dft", "energy_above_hull_meV_per_atom": 27, "magnetic_order": "antiferromagnetic"}, "notes_on_the_results": {"notes": ["The slab has next to no gap. That may be because its faces have states of their own, but also because its d or f electrons have filled other orbitals than in the crystal, so all its values are doubtful.", "HSE06 was run on a mesh that is coarse for a slab with no gap, so its band edges are less sure.", "Another cut of this face gives 0.8 J/m², as the mean of its two sides.", "The remaining notes are on the crystal's structure and ground state.", "In its magnetic order, a distortion shifts atoms by up to 0.02 Å, which is averaged out in the structure that is given.", "The ground state's band edges weren't searched for again with spin–orbit coupling, so its gap with that may be too wide.", "Calculated moments can open a gap as narrow as this crystal's in one that is really a metal, as r²SCAN's do in TaSe₂, though a real gap may also be wider."]}, "run_times": {"this_property": ["The learned potential PET-OMat, first guess at the structure, which DFT may not use (28 atoms): 11 s on 4 vCPUs (AMD EPYC).", "The learned potential PET-OMat, screening and relaxations of candidate slabs, 5 runs: from 50 s (at most 96 atoms, 1 face) to 4.6 min (at most 200 atoms, 9 faces) on 16 vCPUs, summing to 13 min.", "r²SCAN single point, 26 runs (spin-polarised): from 39 s (28 atoms, 27 k-points, cell with vacuum) to 31 min (84 atoms, 34 k-points, cell with vacuum) on 16 vCPUs (Intel Xeon), summing to 3.6 h.", "r²SCAN single point (28 atoms, 10 k-points, spin-polarised, cell with vacuum): 3.2 min on 4 vCPUs (Intel Xeon).", "r²SCAN single point, 4 runs (140 atoms, 34 k-points, spin-polarised, cell with vacuum): 25 to 34 min each on 32 vCPUs (Intel Xeon), summing to 1.9 h.", "r²SCAN relaxation in a fixed cell, 13 runs (spin-polarised, cell with vacuum): from 51 s (28 atoms, 14 k-points, 5 steps) to 26 min (84 atoms, 12 k-points, 7 steps) on 16 vCPUs (Intel Xeon), summing to 2.0 h.", "r²SCAN relaxation in a fixed cell, 3 runs (spin-polarised, cell with vacuum): from 9.4 min (140 atoms, 12 k-points, 5 steps) to 22 min (84 atoms, 24 k-points, 11 steps) on 32 vCPUs (Intel Xeon), summing to 52 min.", "r²SCAN single point with band energies, 4 runs (spin-polarised): from 28 s (28 atoms, 24 k-points, bands at 1 k-point) to 10 min (56 atoms, 85 k-points, bands at 23 k-points, cell with vacuum) on 16 vCPUs (Intel Xeon), summing to 16 min.", "r²SCAN single point with band energies (140 atoms, 34 k-points, bands at 16 k-points, spin-polarised, cell with vacuum): 30 min on 32 vCPUs (Intel Xeon).", "HSE06 single point with band energies, 2 runs (28 atoms, 24 k-points, bands at 6 k-points, spin-polarised): 3.3 to 4.3 min each on 32 vCPUs (Intel Xeon).", "PBEsol+U single point, 4 runs (28 atoms, 6 k-points, spin-polarised): 28 to 53 s each on 4 vCPUs (AMD EPYC), summing to 2.7 min.", "PBEsol+U search for the lowest filling of the orbitals (28 atoms, 6 k-points, spin-polarised, light settings): 12 min on 4 vCPUs (AMD EPYC).", "HSE06 single point, 3 runs (spin-polarised, cell with vacuum): from 4.0 min (28 atoms, 14 k-points) to 22 min (56 atoms, 7 k-points) on 16 vCPUs (Intel Xeon), summing to 32 min.", "HSE06 single point (84 atoms, 7 k-points, spin-polarised, cell with vacuum): 53 min on 32 vCPUs (Intel Xeon).", "HSE06 single point, with its SCF unconverged, 2 runs (84 atoms, 7 k-points, spin-polarised, cell with vacuum): 72 min to 1.7 h each on 32 vCPUs (Intel Xeon).", "Together these used 336 vCPU-hours.", "These runs were for 6 cuts of its faces together."]}}